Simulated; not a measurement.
{"property": "XPS core-level shifts at a defect", "host": "cubic BN", "formula": "BN", "space_group": "F-43m", "defect": "a vacancy of N next to an interstitial H", "symbol": "v_N–H_i(+2)", "charge": 2, "series": ["Core-level shifts of the host's atoms around an interstitial guest next to a vacancy of N in cubic BN"], "method": "Every value is calculated by DFT, and not measured, in the plane-wave PAW program VASP 6.6.1. The cell has 216 sites, on a lattice from r²SCAN in our DFT code, with one mean-value k-point, a cutoff of 410 eV and the PAW files B_GW, H and N. The start is the lowest state of this charge in an earlier search of many sites, shapes and spins, in r²SCAN and HSE06. Its relaxation is in the meta-GGA r²SCAN, as a closed shell. That state's bonds, charges and core levels are used to choose at most three atoms, within 5.5 Å of the defect. On that structure, r²SCAN, the screened hybrid HSE06 and the GGA PBEsol give each one's binding energy as the difference of two total energies (ΔSCF), without and with a whole core hole. Its electron leaves the cell, the valence electrons relax, and the atoms and the other core electrons are held. The hole has no spin, and there is no spin–orbit coupling. Such an energy holds a constant of the PAW file, so only its shift is given, from a reference in the same supercell. Our own code aligns each cell with the perfect one by its far atoms' core levels, and takes out the potential of a charged defect's images, as Kumagai and Oba's point charges (Phys. Rev. B 89, 195205) in the crystal's calculated static permittivity. Bader charges are from critic2, with the smooth valence density summed in the whole density's basins, so they can differ from all-electron ones. The warm-ups start from neutral atoms' density, which in a charged cell draws a harmless warning from VASP's mixer (BRMIX).", "definitions": "A positive shift is to a higher binding energy. It's that between two peaks of one sample, with one Fermi level, in the limit of few defects. A defect that moves the Fermi level also moves all the peaks together, which isn't counted. A charged defect's own potential is counted, with no screening by free carriers or by a nearby defect of the other sign. The initial-state part is from the Kohn–Sham core level in the ground state, and the screening part is the rest, which is negative where the electrons screen the hole better than at the reference. The final state is the one that an SCF with a closed shell reached, and there are no satellites, widths or intensities. Few atoms lie beside a dilute defect, so a shift doesn't show that its peak could be seen. A small v is a vacancy.", "lab_check": "This method missed its lab check, whose mark was a mean miss of 25%. On 36 shifts of a host's atom with one or two known bonds changed, r²SCAN's mean miss was 0.63 eV, or 56% of the measured shifts' mean size (59% in HSE06 and 52% in PBEsol). Of the 34 that were measured at 0.3 eV or more, it gave 33 the right sign and 1 almost no shift, but it gave the smaller shift of Si–H in silicon the wrong sign. All are lines of O, C, Si, Ge or As, so no metal's line was checked, and none was measured at a lone defect in a bulk crystal. They are of the same bond at a surface, at an interface or in a film, where its strain, screening and charge differ. Our shift was too large in 13 of the 14 where our defect was charged (mostly O–H), and too small in 15 of the 22 where it was neutral. On 6 shifts between two forms of a guest, mostly in heavily doped or implanted samples, r²SCAN's mean miss was 2.55 eV (89%), with every sign right. Most of that miss is from two shifts in SiO₂ between forms of opposite charge, which it made about 2.5 times too large.", "known_error": "In our tests in r²SCAN, a cell about twice as large moved 35 shifts at 16 charged defects by a mean 0.02 eV (1.5% of their mean size) and at most 0.08, and 12 shifts at 6 neutral ones by a mean 0.04 eV (6%) and at most 0.15, at a deep defect in silicon. A cutoff of 600 eV with harder PAW files for the light elements moved 20 shifts by a mean 0.01 eV (0.7%). Like atoms' core levels in the perfect cells differ by up to 0.04 eV, and mostly by under 0.01, so a shift of under 0.1 eV means little. Searching 61 defects again, with three times the random moves, found a lower state at 7 of their 183 stable charges (4%).", "notes": ["The H fills the vacancy, so this is simply H on that site.", "H has no core level.", "In our test on one pair of gas molecules, the frozen core of this PAW file for B made the B 1s shift 7% larger than all-electron ΔSCF's in PySCF."], "lines": [{"line": "B 1s", "atom": "B5", "which": "the B whose bonds the defect changes most, or one of several such, which is on or near a site of its own, 1.8 Å from the nearest part of the defect", "neighbours_in_r²SCAN": "3 N at 1.48 Å", "Bader_charge_in_r²SCAN_e": 2.16, "against": "the line of B in the perfect crystal", "shift_eV": {"r²SCAN": 1.85, "HSE06": 2.01, "PBEsol": 1.75}, "agreement_between_methods": "The three methods agree on the sign. They span 0.26 eV, or 14% of their mean size.", "parts_in_r²SCAN_eV": {"initial_state": 2.07, "screening": -0.22}, "alignment_and_images_included_in_r²SCAN_eV": 0.94, "reference_sites_in_r²SCAN": [{"neighbours": "4 N at 1.56 Å", "Bader_charge_e": 2.19}]}, {"line": "N 1s", "atom": "N10", "which": "of the N at and around the defect, the one with the largest initial-state shift, which is on or near a site of its own, 2.5 Å from the nearest part of the defect", "neighbours_in_r²SCAN": "4 B at 1.48 to 1.62 Å", "Bader_charge_in_r²SCAN_e": -2.19, "against": "the line of N in the perfect crystal", "shift_eV": {"r²SCAN": 1.59, "HSE06": 1.61, "PBEsol": 1.56}, "agreement_between_methods": "The three methods agree on the sign. They span 0.05 eV, or 3% of their mean size.", "parts_in_r²SCAN_eV": {"initial_state": 1.66, "screening": -0.07}, "alignment_and_images_included_in_r²SCAN_eV": 0.92, "reference_sites_in_r²SCAN": [{"neighbours": "4 B at 1.56 Å", "Bader_charge_e": -2.19}]}], "structure_in_r²SCAN": {"shape": "One H lies on a 4-fold site of N, with 1 B at 1.45 Å.", "largest_force_eV_per_Å": 0.03, "triplet_above_the_closed_shell_at_this_structure_and_k_point_eV": 4.19, "nearest_and_most_shifted_atoms": {"columns": "atom, x, y and z (Å from the defect's middle), Bader charge (e), and initial-state shift (eV; B 1s and N 1s) from its own site in the perfect crystal, or for one of the defect's own atoms from its reference", "rows": ["H1 0.064 -0.066 0.066 -0.51 –", "B2 0.903 -0.901 0.901 +2.10 +1.58", "B3 -1.111 1.114 0.994 +2.15 +2.05", "B4 -1.112 -0.994 -1.114 +2.15 +2.05", "B5 0.999 1.117 -1.117 +2.16 +2.07", "N6 -0.064 -1.729 1.729 -2.19 +1.36", "N7 1.732 0.067 1.729 -2.19 +1.37", "N8 1.731 -1.729 -0.067 -2.19 +1.37", "N9 -1.850 1.852 -0.060 -2.19 +1.66", "N10 -1.850 0.060 -1.852 -2.19 +1.66", "N11 -0.057 1.853 -1.853 -2.20 +1.65", "N12 1.732 1.861 -0.071 -2.20 +1.60", "N13 -0.068 1.861 1.730 -2.20 +1.60", "N14 1.732 0.071 -1.861 -2.20 +1.60", "N15 -1.858 0.071 1.730 -2.20 +1.59", "N16 -0.068 -1.730 -1.861 -2.20 +1.60"]}, "primitive_cell_Å": ["1.8049 -1.8049 0.0000", "-1.8049 0.0000 -1.8049", "1.8049 1.8049 0.0000"], "supercell_matrix": [[-3, 0, 3], [-3, 0, -3], [-3, -6, -3]], "nearest_image_Å": 10.8}, "run_times": ["r²SCAN relaxation in VASP, with core levels and a triplet's single point (216 atoms): 539 s on 16 vCPUs (Intel Xeon).", "r²SCAN relaxation of the perfect cell in VASP, with core levels (216 atoms): 154 s on 16 vCPUs (AMD EPYC).", "r²SCAN single point in VASP, and its Bader charges in critic2, 2 runs (216 atoms): 97 to 168 s each on 16 vCPUs (AMD EPYC, Intel Xeon).", "r²SCAN single points without a core hole and with each, in VASP, from a semilocal warm-up, 3 runs (216 atoms): 161 to 451 s each on 16 vCPUs (AMD EPYC, Intel Xeon).", "HSE06 single point without a core hole, in VASP, from a semilocal warm-up, 2 runs (216 atoms): 440 to 555 s each on 16 vCPUs (AMD EPYC, Intel Xeon).", "HSE06 single point with a core hole, in VASP, from a semilocal warm-up, 4 runs (216 atoms): 319 to 514 s each on 16 vCPUs (AMD EPYC, Intel Xeon).", "PBEsol single points without a core hole and with each, in VASP, from a semilocal warm-up, 3 runs (216 atoms): 101 to 190 s each on 16 vCPUs (AMD EPYC, Intel Xeon).", "PBEsol single point without a core hole, in VASP, from a semilocal warm-up (216 atoms): 150 s on 16 vCPUs (AMD EPYC)."]}